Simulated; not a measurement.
{"material": "amorphous Si₈₉B₆Ca₅ oxynitride with 68% N", "nominal_atomic_percent": {"B": 2.47, "Ca": 2.06, "N": 40.05, "O": 18.85, "Si": 36.58}, "how_its_cells_were_made": "The learned potential PET-MAD-S 1.6 cooled 6 melts of about 101 atoms (starting temperature 4000 to 4400 K) at 110 to 120 K/ps, with its pressure corrected to DFT's, to 45% of their starting temperature, and then to 300 K in a few ps. VASP, in r²SCAN+rVV10 without spin, then relaxed each glass's atoms and volume at 0 K. Springs kept the hot anions from pairing. So fast a quench leaves more disorder than a real glass has, and the composition may really crystallise or unmix.", "cell": "Number 6 of 6. One cell's values scatter about the glass's.", "atoms_in_the_cell": {"B": 3, "Ca": 2, "N": 41, "O": 19, "Si": 37}, "structure": {"method": "A learned potential's quench, last relaxed in r²SCAN+rVV10 by our DFT code.", "cubic_cell_side_angstrom": 10.562, "positions_angstrom": {"B": [[6.7, 7.3, 1.4], [0.81, 1.47, 0.15], [10.34, 5.97, 0.38]], "Ca": [[2.15, 7.04, 10.05], [5.1, 8.18, 9.15]], "N": [[1.8, 0.47, 0.59], [3.88, 5.79, 0.83], [5.9, 3.76, 10.42], [0.23, 8.66, 1.67], [8.56, 6.32, 6.25], [7.93, 7.97, 1.68], [9.89, 1.64, 7.4], [9.18, 9.27, 6.24], [5.19, 2.01, 5.44], [7.68, 7.91, 4.5], [7.45, 2.39, 4.01], [1.35, 0.12, 6.12], [8.71, 2.76, 9.72], [7.41, 0.69, 6.24], [2.4, 5.79, 7.79], [7.93, 0.01, 8.58], [7.38, 1.37, 1.32], [6.53, 6.41, 0.27], [10.23, 1.21, 1.05], [4.54, 1.17, 10.54], [4.25, 4.26, 6.3], [2.03, 6.69, 2.93], [5.37, 0.76, 2.71], [3.61, 3.32, 8.92], [0.9, 2.39, 9.58], [6.69, 5.16, 4.23], [7.66, 5.07, 8.63], [3.89, 5.38, 3.88], [7.54, 10.16, 3.7], [10.19, 4.32, 7.63], [0.51, 7.02, 6.82], [1.36, 4.85, 5.29], [6.26, 2.26, 8.46], [2.11, 2.62, 6.91], [0.42, 2.1, 4.78], [7.76, 3.63, 6.18], [2.65, 0.54, 8.63], [9.39, 6.83, 10.23], [9.47, 4.42, 4.04], [10.12, 6.13, 1.88], [3.04, 1.7, 4.4]], "O": [[5.21, 10.42, 7.75], [8.97, 3.61, 1.54], [2.0, 8.57, 8.13], [5.8, 7.78, 2.38], [10.42, 7.57, 4.29], [0.81, 5.36, 10.45], [4.76, 5.72, 8.9], [2.67, 7.3, 5.4], [6.44, 8.9, 6.3], [1.2, 10.47, 3.24], [7.4, 8.01, 9.06], [3.51, 9.06, 10.4], [9.08, 9.49, 0.0], [4.4, 9.99, 5.04], [4.03, 8.2, 7.12], [0.89, 3.88, 2.74], [6.32, 9.81, 0.11], [5.66, 6.45, 5.97], [0.05, 9.99, 8.4]], "Si": [[0.67, 1.74, 6.41], [3.6, 2.68, 5.81], [8.56, 4.85, 7.14], [2.32, 7.42, 6.99], [7.84, 6.49, 9.63], [5.81, 0.63, 1.0], [3.78, 4.77, 7.92], [1.54, 10.09, 7.76], [9.96, 4.54, 2.41], [7.69, 9.56, 5.4], [2.33, 2.24, 8.57], [4.96, 2.55, 9.61], [0.65, 10.4, 1.69], [4.92, 9.36, 6.45], [0.47, 3.73, 4.33], [9.37, 8.13, 0.83], [9.78, 7.61, 5.88], [6.63, 0.72, 7.77], [8.82, 2.15, 0.78], [9.32, 10.5, 7.52], [7.91, 3.98, 4.44], [0.43, 7.32, 2.8], [0.87, 5.35, 6.96], [2.36, 6.01, 4.51], [7.69, 9.49, 9.79], [6.93, 2.19, 5.65], [7.09, 1.11, 3.02], [5.13, 5.18, 5.07], [3.47, 5.99, 2.37], [5.23, 5.33, 10.51], [7.22, 3.5, 9.29], [1.57, 0.82, 4.5], [3.17, 0.05, 10.22], [4.55, 0.88, 4.24], [10.06, 2.84, 8.65], [7.2, 8.57, 3.08], [7.16, 6.54, 5.26]]}}, "density": {"method": "The volume that VASP's r²SCAN+rVV10 gave after the learned potential's quench.", "known_error": "It was 4% from the measured density (root mean square) in 45 oxide glasses and dense films.", "g_per_cm3": 2.86}, "thermal_conductivity": {"method": "Calculated by the harmonic theory of Allen and Feldman, in r²SCAN+rVV10 without spin, by our plane-wave PAW DFT code. That relaxed the cell's atoms again at its volume, to 0.003 eV/Å, and found its force constants by perturbation theory, at 500 eV and Γ. They were interpolated to 4×4×4 wavevectors, with the long-ranged forces of the Born charges. A mode's diffusivity sums its couplings to the others by the heat flux, and we gave that sum's delta function a Gaussian's standard deviation of 1.8 meV, which is four spacings of the lower half of the modes. The modes have Bose–Einstein statistics, and the structure is frozen at every temperature. Anharmonicity, the long free paths of sound waves, any electrons' heat and a film's interfaces are left out.", "known_error": "It usually reads low, and it failed its check on films. For about 55 bulk oxide glasses at room temperature, it gave a median 0.8 of the measured value, and 0.65 to 1.1 for eight in ten. About a quarter of those were measured as diffusivities, which we multiplied by our own heat capacities. For 19 oxide and nitride films the median was 0.8 too, but that range was 0.5 to 1.6, and it predicted the changes between one laboratory's films no better than assuming none. In–Zn and In–Ga–Zn oxides read 0.45 to 0.75, and no oxide of Hf or Zr could be checked. Other temperatures are nearly unchecked, and the cold values can be much lower still, as Si₃N₄'s was at 100 K.", "cautions": ["Some of these results are doubtful; see the notes after them."], "at_300_k_w_per_m_k": 1.18, "along_x_y_and_z_at_300_k_w_per_m_k": [1.26, 1.15, 1.15], "by_temperature_w_per_m_k": {"100 K": 0.436, "150 K": 0.699, "200 K": 0.906, "250 K": 1.06, "300 K": 1.18, "400 K": 1.35, "500 K": 1.45, "600 K": 1.51}, "notes_on_the_results": {"cautions": ["In this cell, halving or doubling the Gaussian changes the value at 100 K by 11%."]}}, "dielectric_response": {"method": "Perturbation theory in r²SCAN+rVV10 by our DFT code, on a shifted 2×2×2 mesh, with the ions' part from the harmonic modes at Γ. One soft mode can dominate that part in a cell.", "known_error": "These weren't themselves checked against measurements. In 356 oxide cells both constants were a median 2% above those of a method in VASP, whose static constant erred by about 25% against measured oxides. That one was 1.6 to 1.8 times too high for five of nine films with much La or Zr, and only 0.4 to 0.6 of the four highest measured constants, those of Nb₂O₅, SrTa₂O₆, LaLuO₃ and a bismuth borate.", "electronic_dielectric_constant": 3.48, "static_dielectric_constant": 7.28, "mean_born_charges_e": {"B": 1.81, "Ca": 2.54, "N": -2.3, "O": -1.89, "Si": 3.24}}, "run_times": ["r²SCAN+rVV10 relaxation, perturbation theory with a field and Allen–Feldman sums in our DFT code (102 atoms): 403 s on 16 vCPUs (AMD EPYC)."]}